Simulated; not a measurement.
{"formula": "NaIrCdH6", "space_group": "F-43m", "property": "electric field gradients and quadrupole couplings", "method": {"name": "r²SCAN", "program": "dft", "known_error": "In our tests on 74 crystals, 83 quadrupole couplings of various elements lay typically 10% from the measured ones, and within 25% four times in five, though small ones can be far off."}, "notes": ["The gradients are for atoms at rest. Vzz is the tensor's principal value of largest size. A coupling is the size of eQVzz/h, for the isotope's tabulated quadrupole moment Q (Stone, IAEA, INDC(NDS)-0833, 2021).", "Spin–orbit coupling is left out, which can move the gradients at and beside Ir. In our tests it moved some heavy elements' by next to nothing, and Bi's in Bi₂Se₃ by over half.", "Our tests had no ²H.", "The remaining notes are on the crystal's structure and ground state.", "The gap in r²SCAN is typically 20 to 30% too narrow, by our tests."], "structure": {"cell": {"a": 6.949}, "sites": [["Na", "4a", 0, 0, 0], ["Ir", "4c", 0.25, 0.25, 0.25], ["Cd", "4b", 0.5, 0.5, 0.5], ["H", "24g", 0.0112, 0.25, 0.25]], "relaxed_in": "r²SCAN", "starting_structure": "a calculated one, made by putting other elements into a structure from the Materials Project or the Crystallography Open Database and relaxing it with the learned potential PET-OMat"}, "values": {"sites": {"Na": {"Vzz_1e21_V_per_m2": 0.0}, "Ir": {"Vzz_1e21_V_per_m2": 0.0}, "Cd": {"Vzz_1e21_V_per_m2": 0.0}, "H": {"Vzz_1e21_V_per_m2": 1.21, "asymmetry": 0.01, "Vzz_axis": "along ⟨100⟩ (towards a neighbouring Ir)", "isotope": "2H", "quadrupole_coupling_size_MHz": 0.084, "highest_NQR_line_MHz": 0.063}}}, "ground_state": {"method": "r²SCAN", "program": "dft", "energy_above_hull_meV_per_atom": 0, "magnetic_order": "none"}, "notes_on_the_results": {"notes": ["Among the atoms of H, Vzz lies along 3 different directions."]}, "run_times": {"this_property": ["r²SCAN single point with electric field gradients (9 atoms, 432 k-points): 9 s on 4 vCPUs (Intel Xeon)."]}}